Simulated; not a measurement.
{"formula": "Y2Zn5Si", "space_group": "Cmcm", "property": "orbital make-up of the electronic states", "method": {"name": "r²SCAN, with Löwdin's projections of the states", "program": "our DFT code", "known_error": "In our tests on 61 crystals, our DFT code and VASP agreed within 0.05 eV on a centre and 1 point on a share nine times in ten, but another choice of orbitals often changes a share by 10 to 60% of itself, and typically moves a centre by 0.1 eV, or by 0.3 for an early metal's d and 0.7 for a metal's p."}, "notes": ["Our DFT code projects the states on free atoms' orbitals, made orthogonal by Löwdin's method, and our own script averages over energy, so counts and shares are approximate.", "A shell's centre is the mean energy of the middle 80% of its filled states, over all its element's atoms, and its marks are the means around their 10% and 90% points. Its count includes its share of the bonds, so a formally empty shell has one too.", "In our tests against measurement (in arXiv:1505.05245 and arXiv:2007.11150), r²SCAN put the d states of Zn and Cd 1.6 to 3.2 eV too high.", "Energies are from the Fermi level, and states are counted down to −17 eV. A shell may have gaps between its marks, so its centre is a mean and needn't be a level. Weight in a distant band can pull a mark far out, and the centre too.", "Densities of states are of both spins, and are converged to about 5%, except beside narrow peaks and in dips. Those at the Fermi level are averaged over about 0.1 eV, so beside a steep edge they take in its tail.", "The rest of the states lies in shells that aren't named, such as most elements' outer s, or in no orbital, as between the atoms. Most metals' empty p shells aren't projected on, so their neighbours' counts and shares take in part of that weight.", "The d shell of Y is wide enough to take in part of the neighbours' states, so its weight in the filled states and at the Fermi level can be too high."], "structure": {"cell": {"a": 4.242, "b": 15.665, "c": 8.693}, "sites": [["Y", "4a", 0, 0, 0], ["Y", "4c", 0, 0.1999, 0.25], ["Zn", "4c", 0, 0.4008, 0.25], ["Zn", "8f", 0, 0.1872, 0.6068], ["Zn", "8f", 0, 0.3509, 0.5244], ["Si", "4c", 0, 0.5548, 0.25]], "relaxed_in": "r²SCAN", "starting_structure": "a calculated one from the Alexandria database"}, "values": {"filled_shells": {"Y 4d": {"electrons_per_atom": 2.6, "centre_eV": -2.23, "lower_mark_eV": -6.7, "upper_mark_eV": -0.4}, "Zn 3d": {"electrons_per_atom": 9.9, "centre_eV": -7.48, "lower_mark_eV": -8.0, "upper_mark_eV": -6.9}, "Si 3p": {"electrons_per_atom": 3.7, "centre_eV": -2.62, "lower_mark_eV": -5.7, "upper_mark_eV": -0.9}}, "states_at_the_fermi_level_per_eV_per_atom": 0.37, "mean_states_per_eV_per_atom_in_ranges_from_the_fermi_level": {"−1.5 to 0 eV": 0.47, "−0.3 to 0 eV": 0.34, "0 to 0.3 eV": 0.3, "0 to 1.5 eV": 0.29}, "shares_at_the_fermi_level_percent": {"Y 4d": 57, "Si 3p": 5, "Zn 3d": 2, "the rest": 36}, "states_at_the_fermi_level_per_eV_per_atom_of_its_element": {"Y 4d": 0.84, "Zn 3d": 0.01, "Si 3p": 0.16}}, "ground_state": {"method": "r²SCAN", "program": "our DFT code", "energy_above_hull_meV_per_atom": 0, "magnetic_order": "none"}, "notes_on_the_results": {"notes": ["Within 1.5 eV of the Fermi level the density of states, per eV and atom and averaged over about 0.1 eV, is highest (0.65) at −0.65 eV. It stays above half of that from −2.43 to −0.33 eV, which reaches beyond those 1.5 eV. Within 1.5 eV of the Fermi level it is lowest (0.18) at +0.80 eV."]}, "run_times": {"this_property": ["Our DFT code, r²SCAN single point with density of states (16 atoms, 324 k-points, 2,048-point k-mesh for the density of states): 81 s on 16 vCPUs (AMD EPYC)."]}}